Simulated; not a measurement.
{"formula": "La2O3", "space_group": "P-3m1", "property": "band gap under pressure", "method": {"name": "r²SCAN, from cells of slightly less and more volume with the shape and atoms relaxed, at 0 K", "program": "dft", "known_error": "In our tests of r²SCAN on nine mostly stiff crystals without moments, the gap's dE/d ln V was on average 1.0 eV from the measured one and its dE/dP 7 meV per GPa, though a soft crystal's error per GPa can be many times that."}, "notes": ["The remaining notes are on the crystal's structure and ground state.", "The gap in r²SCAN is typically 20 to 30% too narrow, by our tests."], "caution": "Some of these results are doubtful; see the notes after them.", "structure": {"cell": {"a": 3.935, "c": 6.126}, "sites": [["La", "2d", "1/3", "2/3", 0.2461], ["O", "1a", 0, 0, 0], ["O", "2d", "1/3", "2/3", 0.6461]], "relaxed_in": "r²SCAN", "starting_structure": "a calculated one from the Materials Project"}, "values": {"gap_slope_with_pressure_meV_per_GPa": 3.5, "gap_slope_with_log_volume_eV": -0.4, "least_direct_gap_slope_with_log_volume_eV": -0.06, "hydrostatic_bulk_modulus_GPa": 116}, "measured": ["The measured bulk modulus is 113 GPa (quoted by Ibáñez et al., arXiv:2005.12956, 2020).", "Another published value of the bulk modulus is 102 ± 5 GPa, fitted with a pressure derivative of 9.8, by high-pressure x-ray diffraction, on a powder (Irshad et al., Journal of Alloys and Compounds, 2020).", "Crystals usually soften as they warm, so a modulus that is measured at room temperature tends to lie below the true one at 0 K.", "Measured: bulk modulus 113 GPa (powder, high-pressure equation of state)."], "ground_state": {"method": "r²SCAN", "program": "dft", "energy_above_hull_meV_per_atom": 0, "band_gap_eV": 4.23, "magnetic_order": "none"}, "notes_on_the_results": {"notes": ["With 2% less and more volume (steps of 0.02 in ln V), and the shape and atoms relaxed, the pressure changes by +2.41 and −2.24 GPa, which is a bulk modulus of 116 GPa. Each 1% of volume changes a by 0.18% and c by 0.64%.", "The r²SCAN gap changes by +6 meV when squeezed and by −10 meV when stretched, so dE/d ln V is −0.40 eV and dE/dP is 3.5 meV per GPa.", "The least direct gap changes by 0 meV when squeezed and by −2 meV when stretched, so its dE/d ln V is −0.06 eV and its dE/dP is 0.5 meV per GPa. The two sides differ, so that slope is rough.", "A slope of under 1 eV in the volume is within the method's error, so even its sign is unsure."]}, "run_times": {"this_property": ["r²SCAN relaxation in a fixed cell, 7 runs (5 atoms, 450 k-points): from 5 s (1 step) to 18 s (3 steps) on 4 vCPUs (AMD EPYC), summing to 70 s.", "r²SCAN single point with band energies, 3 runs (5 atoms, 144 k-points, bands at 40 k-points): 3 s each on 4 vCPUs (AMD EPYC), summing to 9 s.", "Together these used 5.3 vCPU-minutes."]}}